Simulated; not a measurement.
{"case": "As in place of Si at the interface of NiSi(212) on Si(001)", "method": "The results below are calculated by density functional theory, and not measured. Each follows the name of its functional. The learned potential PET-MAD relaxed 279 starting structures. From its lowest and displacements of the best, r²SCAN in our DFT code (PAW, 500 eV, Gaussian smearing of 0.1 eV) relaxed 27 to 0.02 eV/Å on a shifted 3×3 k-mesh, and gave the listed sites' values on 6×6. The slab has a dipole correction. Its two ends are held, at the distance that PET-MAD's relaxation or else the clean cell gave, unless r²SCAN's stress across it was over 0.3 GPa and so reset that. HSE06, also in our DFT code, ran on the whole cell at r²SCAN's structures. Its value is its difference from r²SCAN on 4×4, added to r²SCAN's. Taking that on 3×3 instead moves the energies and shifts that are given by up to 0.01 eV. For 4 of HSE06's sites our DFT code warned that a state with a gap or unpaired electrons might lie lower, which wasn't pursued. Band edges are the bulk crystal's in the same functional, placed in the cell by the potential at its atoms. For the lower density, only each region's lowest site, and any undistorted rival of a distorted one, were relaxed again by r²SCAN in a wider cell, with spin where they had it and values on 3×3. The meshes leave a change of under about 0.03 eV between the densities unresolved. A site has spin only where a moment is given. Nothing has spin–orbit coupling.", "check_against_measurements": "This method failed its check against measurements: r²SCAN missed 14 segregation and partition energies at silicides and germanides by 0.46 eV (root mean square), against 0.28 eV for guessing zero, though nearly all of those rest on one study each and about half weren't at equilibrium. Its shifts at the lowest site missed 22 measured changes in the effective barrier, mostly at unknown densities of dopant, by 0.26 eV, against 0.29 eV for guessing no change, and had the right sign for only 11 of the 15 that were 0.1 eV or more. No measurement tested the segregation energy from the semiconductor's interior, which site is lowest, the barriers themselves, or any value in HSE06 or at the lower density.", "numerical_checks": "In 24 cases at contacts, r²SCAN single points in VASP came within 0.08 eV of our DFT code's for one segregation energy each and any shift, and a finer k-mesh moved those by up to 0.04 eV. A longer search found no lower site for that energy but for a form of Se in Si that only a dense sheet can take. A slab thinner by a fifth moved four dopants' energies at one contact by up to 0.07 eV from the semiconductor's interior and 0.13 eV from the metal's.", "limits": "This is one ordered interface at 0 K, with one dopant atom in each cell. It has no steps, dislocations, vacancies, clusters or second phases, which can dominate a real sample, and nothing tests whether so much of the dopant would dissolve.", "interface": "Calculated figures here are r²SCAN's, unless another method is named. NiSi (MnP type, space group Pnma, with a = 5.11, b = 3.35 and c = 5.57 Å before straining) is laid with its (212) face on Si(001), and its [−1 0 1] direction along the semiconductor's [1 −1 0]. The semiconductor has r²SCAN's own lattice, and the contact is strained to fit it, by +2.0% along that direction and +0.2% across it, with a shear strain of 2.2%. That leaves it under a mean tension of 3.0 GPa, which a relaxed film lacks. That stress lowers a dopant's energy inside the contact by about 0.09 eV for each 5 Å³ that it adds, and does the opposite for one that shrinks the crystal. This orientation was picked because it fits a small cell, and needn't be the one in which a real film grows. The Si ends in a plane of 3 Si (a whole one has 4), with 1 bond between those atoms. The next plane has 1 Ni, and the one over it 4 Ni and 4 Si. At the interface, 1 Ni lies off the contact's own sites, and is counted with it. The bonds from the semiconductor to the contact, up to 1.2 times the sum of the covalent radii, are 10 Si–Ni of 2.25 to 2.44 Å and 2 Si–Si of 2.50 to 2.63 Å. The slab has 29 Å of the semiconductor under 17 Å of the contact. The contact's far face is held on the strained crystal's sites, and is bare. Hydrogen closes every bond of the semiconductor's far face. The learned potential PET-MAD searched over where each crystal ends and how the two lie, with single atoms of Ni and Si added or removed, and r²SCAN relaxed 10 of its lowest structures. The lowest of those was taken. Short anneals with that potential then found no lower arrangement of the same atoms. The search may have missed a lower structure, and kept only abrupt ones, so any mixing or further reaction of the two crystals is left out. The structure wasn't compared with a measured one.", "definitions": "The segregation energy is that of the cell with As on the lowest site found at the interface, less that with it on the lowest found in one side's interior, both in place of Si. It is negative where the dopant prefers the interface, which reaches from about 3.4 Å under the boundary to 3.8 Å over it. The boundary is the height at which Si, below, meets NiSi. The energies in sites count from that lowest site at the interface. Every cell is neutral and has one dopant, so in an interior too the dopants form a sheet. Its carriers can pass to the other side, 1 to 2 nm away, so that reference isn't a bulk crystal's at a set Fermi level. The shift is the doped cell's barrier for electrons less the clean cell's, from the electrostatic potential at the deep atoms of each side, so that it includes any band bending in the first 1 to 2 nm. The barrier for holes changes by as much the other way. A barrier lies between the Fermi level and a band edge of bulk Si, and is negative where the Fermi level is in that band. As was also tried in place of Ni or as an interstitial, with DFT only where the potential put that near the lowest. Sites that replace different atoms are compared at the chemical potentials that the crystals Si and NiSi set.", "warnings": ["In r²SCAN the fit leaves NiSi under a mean tension of 3.0 GPa, which can move a misfitting dopant's energy there by tenths of an eV from a relaxed film's.", "Some of these results are doubtful; see the notes after them."], "dopant_density_in_1e14_per_cm2": 1.69, "segregation_energy_eV": {"from the interior of Si": {"r2SCAN": -0.7, "HSE06": -0.78}, "from the interior of NiSi": {"r2SCAN": -0.88, "HSE06": -0.83}}, "electron_barrier_shift_eV": {"r2SCAN": -0.31, "HSE06": -0.37}, "lowest_site_at_the_interface": {"relaxed_in": "r2SCAN", "place": "the second atomic layer of Si", "sort": "in place of Si", "height_over_the_boundary_A": -1.4, "neighbours": "4 Si at 2.38 to 2.50 Å", "replaces_atom": 94}, "partition_energy_eV": {"inside NiSi less inside Si": {"r2SCAN": 0.18, "HSE06": 0.05}}, "barriers_eV": {"r2SCAN": {"clean": {"for electrons": 0.57, "for holes": 0.21}, "doped": {"for electrons": 0.26, "for holes": 0.52}}, "HSE06": {"clean": {"for electrons": 0.75, "for holes": 0.4}, "doped": {"for electrons": 0.38, "for holes": 0.77}}}, "at_a_lower_density_in_r2SCAN": {"dopant_density_in_1e14_per_cm2": 0.56, "segregation_energy_eV": {"from the interior of Si": -0.61, "from the interior of NiSi": -0.92}, "electron_barrier_shift_eV": -0.1, "neighbours_at_the_interface": "4 Si at 2.38 to 2.50 Å"}, "sites": [{"relaxed_in": "r2SCAN", "place": "the interior of Si", "sort": "in place of Si", "height_over_the_boundary_A": -15.0, "neighbours": "4 Si at 2.43 to 2.44 Å", "replaces_atom": 43, "counts_as_the_interface": false, "energy_eV": {"r2SCAN": 0.7, "HSE06": 0.78}, "raises_the_upper_ends_levels_against_the_lowers_by_eV": {"r2SCAN": 0.65}}, {"relaxed_in": "r2SCAN", "place": "the seventh atomic layer of Si", "sort": "in place of Si", "height_over_the_boundary_A": -8.2, "neighbours": "4 Si at 2.42 to 2.44 Å", "replaces_atom": 75, "counts_as_the_interface": false, "energy_eV": {"r2SCAN": 0.58}, "raises_the_upper_ends_levels_against_the_lowers_by_eV": {"r2SCAN": 0.6}}, {"relaxed_in": "r2SCAN", "place": "the third atomic layer of Si", "sort": "in place of Si", "height_over_the_boundary_A": -2.8, "neighbours": "4 Si at 2.40 to 2.46 Å", "replaces_atom": 84, "counts_as_the_interface": true, "energy_eV": {"r2SCAN": 0.11, "HSE06": 0.11}, "electron_barrier_shift_eV": {"r2SCAN": -0.49, "HSE06": -0.59}}, {"relaxed_in": "r2SCAN", "place": "the second atomic layer of Si", "sort": "in place of Si", "height_over_the_boundary_A": -1.6, "neighbours": "4 Si at 2.38 to 2.48 Å", "replaces_atom": 80, "counts_as_the_interface": true, "energy_eV": {"r2SCAN": 0.15}, "electron_barrier_shift_eV": {"r2SCAN": -0.31}}, {"relaxed_in": "r2SCAN", "place": "the second atomic layer of Si", "sort": "in place of Si", "height_over_the_boundary_A": -1.4, "neighbours": "4 Si at 2.38 to 2.50 Å", "replaces_atom": 94, "counts_as_the_interface": true, "energy_eV": {"r2SCAN": 0.0, "HSE06": 0.0}, "electron_barrier_shift_eV": {"r2SCAN": -0.31, "HSE06": -0.37}}, {"relaxed_in": "r2SCAN", "place": "the first atomic layer of Si", "sort": "in place of Si", "height_over_the_boundary_A": 0.1, "neighbours": "2 Ni at 2.29 to 2.41 Å and 2 Si at 2.43 to 2.44 Å", "replaces_atom": 95, "counts_as_the_interface": true, "energy_eV": {"r2SCAN": 0.06, "HSE06": 0.04}, "electron_barrier_shift_eV": {"r2SCAN": -0.16, "HSE06": -0.2}}, {"relaxed_in": "r2SCAN", "place": "the interior of NiSi", "sort": "in place of Si", "height_over_the_boundary_A": 9.4, "neighbours": "6 Ni at 2.30 to 2.49 Å", "replaces_atom": 144, "counts_as_the_interface": false, "energy_eV": {"r2SCAN": 0.91}}, {"relaxed_in": "r2SCAN", "place": "the interior of NiSi", "sort": "in place of Si", "height_over_the_boundary_A": 10.0, "neighbours": "6 Ni at 2.31 to 2.46 Å", "replaces_atom": 141, "counts_as_the_interface": false, "energy_eV": {"r2SCAN": 0.88, "HSE06": 0.83}}], "change_in_an_electrons_potential_energy": {"about": "In r²SCAN, with the dopant on that lowest site: the median over the other atoms in slices of 4 Å, against the deep atoms of Si.", "height_over_the_boundary_A": [-29, -26, -22, -18, -14, -10, -5, -2, 2, 6, 10, 14, 16], "eV": [0.0, 0.0, 0.0, 0.0, 0.0, 0.0, 0.0, 0.08, 0.25, 0.31, 0.31, 0.31, 0.31]}, "structures": {"about": "Cartesian positions in Å, both relaxed in r²SCAN. The doped one has the lowest site at the interface, and began from PET-MAD's relaxed structure. Atoms count from 1.", "cell": [[-7.6993, 0.0, 0.0], [-3.8496, -7.6993, 0.0], [0.0, 0.0, 59.5363]], "boundary_z": 36.39, "held_atoms": [1, 2, 9, 10, 17, 18, 25, 26, 33, 34, 35, 36, 37, 38, 39, 40, 161, 164, 165, 166, 169, 170, 171, 172, 173, 174, 175, 176], "clean": ["Si -7.377 -7.694 7.873", "Si -7.724 -5.769 9.159", "Si -1.946 -1.920 10.518", "Si -5.757 -7.696 11.877", "Si -7.681 -3.847 13.237", "Si -7.682 -1.923 14.598", "Si -5.757 -5.773 15.958", "Si -5.755 -3.849 17.320", "Si -11.227 -7.695 7.873", "Si -3.875 -5.770 9.158", "Si -5.796 -1.920 10.518", "Si -9.607 -7.695 11.877", "Si -3.832 -3.847 13.237", "Si -3.833 -1.923 14.598", "Si -9.607 -5.773 15.959", "Si -9.605 -3.849 17.320", "Si -3.527 -3.844 7.874", "Si -3.876 -1.919 9.159", "Si -9.645 -5.771 10.518", "Si -9.607 -3.846 11.877", "Si -7.681 -7.697 13.238", "Si -7.682 -5.772 14.598", "Si -1.907 -1.924 15.959", "Si -5.755 -7.698 17.319", "Si -7.377 -3.844 7.873", "Si -7.725 -1.919 9.159", "Si -5.795 -5.770 10.518", "Si -5.757 -3.846 11.877", "Si -11.531 -7.697 13.238", "Si -3.833 -5.772 14.598", "Si -5.757 -1.924 15.959", "Si -9.605 -7.698 17.319", "H -5.904 -7.695 7.668", "H -7.946 -7.692 6.501", "H -9.753 -7.694 7.671", "H -4.094 -7.695 6.500", "H -4.093 -3.845 6.500", "H -2.054 -3.844 7.674", "H -5.904 -3.844 7.670", "H -7.947 -3.843 6.502", "Si -11.530 -7.699 18.680", "Si -3.829 -5.776 20.042", "Si -5.753 -1.924 21.401", "Si -9.601 -7.703 22.767", "Si -3.828 -3.851 24.120", "Si -3.823 -1.931 25.486", "Si -9.600 -5.771 26.834", "Si -9.601 -3.866 28.220", "Si -7.690 -7.689 29.552", "Si -7.680 -7.699 18.680", "Si -7.679 -5.776 20.042", "Si -1.903 -1.926 21.402", "Si -5.751 -7.702 22.764", "Si -7.676 -3.851 24.122", "Si -7.679 -1.932 25.491", "Si -5.747 -5.774 26.849", "Si -5.742 -3.851 28.215", "Si -11.513 -7.702 29.552", "Si -7.680 -3.850 18.682", "Si -7.678 -1.925 20.040", "Si -5.753 -5.776 21.403", "Si -5.752 -3.849 22.760", "Si -11.527 -7.705 24.128", "Si -3.828 -5.774 25.480", "Si -5.748 -1.931 26.844", "Si -9.601 -7.695 28.184", "Si -3.824 -3.864 29.592", "Si -3.830 -3.850 18.681", "Si -3.828 -1.925 20.041", "Si -9.603 -5.778 21.404", "Si -9.601 -3.852 22.761", "Si -7.674 -7.702 24.127", "Si -7.671 -5.774 25.483", "Si -1.904 -1.935 26.858", "Si -5.752 -7.701 28.208", "Si -7.667 -3.858 29.573", "Si -7.673 -5.781 30.939", "Si -1.893 -1.842 32.259", "Si -1.921 -0.033 33.807", "Si -7.725 -3.847 34.862", "Si -7.108 -1.966 36.238", "Si -3.838 -5.808 30.947", "Si -5.738 -1.946 32.276", "Si -5.728 -0.011 33.618", "Si -3.830 -3.608 34.994", "Si -3.823 -1.906 30.912", "Si -9.602 -5.762 32.290", "Si -1.951 -3.760 33.565", "Si -3.908 -0.290 35.123", "Si -8.212 -5.750 36.138", "Si -7.661 -1.921 30.914", "Si -5.762 -5.854 32.329", "Si -5.729 -3.911 33.626", "Si -11.432 -7.674 35.041", "Si -10.569 -6.046 36.576", "Ni -6.897 -5.367 38.033", "Ni -3.077 -3.878 37.142", "Ni -7.942 -7.591 37.491", "Ni -8.204 -1.398 38.311", "Si -5.873 -1.203 38.273", "Si -8.507 -3.631 37.724", "Si -5.280 -4.060 37.338", "Si -2.670 -1.709 37.620", "Ni -2.820 -0.669 39.616", "Ni -10.648 -6.893 38.771", "Ni -4.331 -2.768 39.102", "Ni -8.155 -4.220 39.983", "Si -5.847 -4.345 39.821", "Si -8.397 -6.486 39.433", "Si -5.206 -6.786 38.836", "Si -2.708 -4.663 39.238", "Ni -2.733 -3.526 41.203", "Ni -6.566 -2.107 40.350", "Ni -4.191 -5.724 40.759", "Ni -8.012 -7.115 41.625", "Si -5.729 -7.259 41.431", "Si -4.363 -1.663 41.088", "Si -1.151 -1.999 40.525", "Si -10.225 -7.557 40.921", "Ni -6.477 -4.987 41.985", "Ni -7.895 -0.906 42.393", "Si -8.768 -4.878 42.161", "Si -6.260 -2.751 42.542", "Ni -4.678 -2.037 36.473", "Ni -10.320 -6.427 42.876", "Ni -4.034 -2.349 43.256", "Si -1.755 -2.447 43.057", "Si -4.245 -4.582 42.702", "Ni -6.358 -1.612 44.496", "Ni -2.521 -0.196 43.626", "Ni -7.794 -3.798 44.019", "Ni -3.928 -5.229 44.879", "Si -9.342 -5.340 44.708", "Si -4.144 -7.473 44.362", "Si -4.798 -0.085 43.807", "Si -6.154 -5.657 44.156", "Ni -6.238 -4.529 46.114", "Ni -2.401 -3.083 45.249", "Ni -7.674 -6.712 45.652", "Ni -7.664 -0.444 46.541", "Si -5.388 -0.549 46.372", "Si -7.871 -2.681 45.988", "Si -4.686 -2.970 45.441", "Si -2.190 -0.852 45.811", "Ni -6.103 -7.425 47.774", "Ni -9.992 -5.993 46.878", "Ni -3.708 -1.890 47.295", "Ni -7.546 -3.368 48.157", "Si -5.256 -3.448 47.947", "Si -7.769 -5.586 47.597", "Si -4.566 -5.883 47.070", "Si -2.070 -3.748 47.424", "Ni -2.148 -2.631 49.382", "Ni -6.016 -1.234 48.583", "Ni -3.585 -4.796 48.889", "Ni -7.429 -6.209 49.739", "Si -5.136 -6.325 49.672", "Si -3.794 -0.761 49.282", "Si -0.596 -1.090 48.730", "Si -9.651 -6.663 49.068", "Ni -9.743 -5.500 51.006", "Ni -5.883 -4.088 50.078", "Ni -11.156 -7.694 50.548", "Ni -3.463 -1.415 51.402", "Si -1.179 -1.526 51.226", "Si -3.678 -3.651 50.865", "Si -8.166 -3.949 50.406", "Si -5.636 -1.890 50.810", "Ni -5.782 -0.709 52.641", "Ni -5.796 -6.973 51.775", "Ni -7.215 -2.888 52.171", "Ni -3.351 -4.323 53.036", "Si -8.767 -4.435 52.861", "Si -3.566 -6.560 52.499", "Si -8.080 -6.862 51.951", "Si -5.581 -4.737 52.312"], "doped": ["Si -7.377 -7.694 7.823", "Si -7.724 -5.769 9.109", "Si -1.946 -1.919 10.468", "Si -5.754 -7.694 11.828", "Si -7.678 -3.844 13.189", "Si -7.677 -1.920 14.550", "Si -5.751 -5.768 15.911", "Si -5.748 -3.844 17.274", "Si -11.227 -7.695 7.823", "Si -3.875 -5.770 9.108", "Si -5.795 -1.919 10.469", "Si -9.603 -7.694 11.828", "Si -3.828 -3.844 13.189", "Si -3.827 -1.920 14.550", "Si -9.600 -5.769 15.912", "Si -9.597 -3.844 17.274", "Si -3.527 -3.844 7.824", "Si -3.876 -1.919 9.108", "Si -9.644 -5.769 10.468", "Si -9.604 -3.844 11.828", "Si -7.678 -7.694 13.190", "Si -7.677 -5.769 14.550", "Si -1.901 -1.920 15.912", "Si -5.748 -7.693 17.272", "Si -7.377 -3.844 7.823", "Si -7.725 -1.919 9.109", "Si -5.794 -5.769 10.469", "Si -5.754 -3.844 11.828", "Si -11.527 -7.694 13.189", "Si -3.827 -5.769 14.550", "Si -5.751 -1.920 15.912", "Si -9.597 -7.694 17.273", "H -5.904 -7.695 7.618", "H -7.946 -7.692 6.451", "H -9.753 -7.694 7.621", "H -4.094 -7.695 6.450", "H -4.093 -3.845 6.450", "H -2.054 -3.844 7.623", "H -5.904 -3.844 7.620", "H -7.947 -3.843 6.452", "Si -11.521 -7.693 18.634", "Si -3.819 -5.769 19.997", "Si -5.742 -1.917 21.357", "Si -9.589 -7.695 22.723", "Si -3.814 -3.842 24.076", "Si -3.808 -1.923 25.443", "Si -9.584 -5.760 26.793", "Si -9.584 -3.855 28.181", "Si -7.669 -7.679 29.512", "Si -7.671 -7.693 18.634", "Si -7.668 -5.770 19.997", "Si -1.893 -1.918 21.357", "Si -5.739 -7.694 22.721", "Si -7.662 -3.842 24.078", "Si -7.663 -1.923 25.448", "Si -5.731 -5.765 26.805", "Si -5.725 -3.843 28.173", "Si -11.492 -7.693 29.506", "Si -7.671 -3.844 18.636", "Si -7.668 -1.918 19.995", "Si -5.742 -5.769 21.359", "Si -5.740 -3.841 22.716", "Si -11.514 -7.696 24.085", "Si -3.812 -5.765 25.437", "Si -5.732 -1.923 26.802", "Si -9.580 -7.684 28.141", "Si -3.808 -3.853 29.553", "Si -3.822 -3.844 18.636", "Si -3.818 -1.918 19.995", "Si -9.592 -5.771 21.359", "Si -9.588 -3.844 22.717", "Si -7.661 -7.694 24.085", "Si -7.656 -5.764 25.440", "Si -1.888 -1.926 26.815", "Si -5.733 -7.691 28.165", "Si -7.648 -3.851 29.532", "Si -7.655 -5.773 30.902", "Si -1.862 -1.857 32.208", "Si -1.939 -0.032 33.719", "Si -7.692 -3.829 34.827", "Si -7.074 -1.993 36.256", "Si -3.815 -5.801 30.904", "Si -5.722 -1.947 32.244", "Si -5.656 0.002 33.566", "Si -3.797 -3.582 34.984", "Si -3.806 -1.892 30.875", "Si -9.585 -5.739 32.255", "Si -1.929 -3.750 33.546", "Si -3.874 -0.284 35.121", "Si -8.117 -5.750 36.099", "Si -7.634 -1.911 30.866", "Si -5.735 -5.825 32.287", "Si -5.692 -3.898 33.609", "As -11.398 -7.646 35.014", "Si -10.439 -5.996 36.634", "Ni -6.899 -5.362 38.031", "Ni -3.091 -3.861 37.131", "Ni -7.921 -7.591 37.492", "Ni -8.182 -1.410 38.278", "Si -5.860 -1.192 38.279", "Si -8.532 -3.644 37.761", "Si -5.286 -4.040 37.359", "Si -2.652 -1.699 37.617", "Ni -2.828 -0.675 39.622", "Ni -10.651 -6.891 38.753", "Ni -4.330 -2.764 39.096", "Ni -8.162 -4.245 39.994", "Si -5.849 -4.347 39.837", "Si -8.401 -6.497 39.434", "Si -5.212 -6.797 38.837", "Si -2.723 -4.656 39.240", "Ni -2.734 -3.526 41.203", "Ni -6.570 -2.116 40.345", "Ni -4.189 -5.731 40.751", "Ni -8.023 -7.119 41.623", "Si -5.731 -7.265 41.428", "Si -4.373 -1.666 41.090", "Si -1.149 -2.003 40.515", "Si -10.235 -7.566 40.916", "Ni -6.487 -5.000 41.990", "Ni -7.899 -0.915 42.394", "Si -8.776 -4.883 42.175", "Si -6.265 -2.759 42.540", "Ni -4.679 -2.019 36.447", "Ni -10.323 -6.436 42.874", "Ni -4.037 -2.351 43.252", "Si -1.759 -2.450 43.057", "Si -4.248 -4.586 42.696", "Ni -6.362 -1.618 44.496", "Ni -2.523 -0.196 43.622", "Ni -7.798 -3.801 44.020", "Ni -3.931 -5.231 44.876", "Si -9.345 -5.345 44.710", "Si -4.146 -7.477 44.360", "Si -4.802 -0.091 43.808", "Si -6.156 -5.661 44.161", "Ni -6.239 -4.530 46.113", "Ni -2.403 -3.087 45.248", "Ni -7.676 -6.718 45.654", "Ni -7.668 -0.445 46.540", "Si -5.394 -0.553 46.372", "Si -7.874 -2.684 45.991", "Si -4.686 -2.972 45.439", "Si -2.192 -0.855 45.809", "Ni -6.105 -7.427 47.775", "Ni -9.996 -5.995 46.879", "Ni -3.712 -1.889 47.295", "Ni -7.548 -3.371 48.159", "Si -5.258 -3.448 47.946", "Si -7.770 -5.588 47.597", "Si -4.569 -5.885 47.069", "Si -2.071 -3.748 47.425", "Ni -2.150 -2.629 49.383", "Ni -6.017 -1.235 48.583", "Ni -3.587 -4.795 48.888", "Ni -7.429 -6.208 49.738", "Si -5.136 -6.325 49.672", "Si -3.795 -0.760 49.283", "Si -0.595 -1.091 48.730", "Si -9.653 -6.663 49.068", "Ni -9.743 -5.500 51.006", "Ni -5.883 -4.089 50.078", "Ni -11.155 -7.694 50.548", "Ni -3.463 -1.415 51.402", "Si -1.179 -1.526 51.226", "Si -3.678 -3.651 50.865", "Si -8.165 -3.948 50.407", "Si -5.637 -1.891 50.812", "Ni -5.782 -0.709 52.641", "Ni -5.796 -6.973 51.775", "Ni -7.215 -2.888 52.171", "Ni -3.351 -4.323 53.036", "Si -8.767 -4.435 52.861", "Si -3.566 -6.560 52.499", "Si -8.080 -6.862 51.951", "Si -5.581 -4.737 52.312"]}, "notes_on_the_results": {"warnings": ["In r²SCAN a site in the first atomic layer of Si is only 0.06 eV over the interface's lowest and gives a shift of −0.16 eV, so the shift hangs on which is taken.", "In r²SCAN a site about halfway to the interior of Si differs from the like site there by −0.12 eV, so that reference depends on its depth or its neighbours."]}, "run_times": ["r²SCAN relaxation in our DFT code, 28 runs (176 to 177 atoms): 235 to 628 s each on 16 vCPUs (AMD EPYC).", "search of the dopant's sites with the learned potential PET-MAD (176 atoms): 690 s on 16 vCPUs (Intel Xeon).", "r²SCAN single point in our DFT code, 26 runs (2 to 176 atoms): 3 to 807 s each on 16 vCPUs (AMD EPYC).", "HSE06 single point in our DFT code, 6 runs (176 atoms): 456 to 1,401 s each on 60 vCPUs (AMD EPYC, Intel Xeon).", "HSE06 single point in our DFT code, 6 runs (176 atoms): 481 to 516 s each on 32 vCPUs (AMD EPYC).", "run in our DFT code that needed a larger machine, 4 runs (528 atoms): 556 to 1,187 s each on 32 vCPUs (AMD EPYC).", "r²SCAN relaxation in our DFT code, 4 runs (528 atoms): 628 to 1,352 s each on 60 vCPUs (AMD EPYC, Intel Xeon).", "r²SCAN single point in our DFT code, 4 runs (528 atoms): 433 to 1,776 s each on 60 vCPUs (AMD EPYC, Intel Xeon).", "r²SCAN band edges of a bulk crystal in our DFT code, 2 runs (2 atoms): 5 s each on 16 vCPUs (AMD EPYC).", "HSE06 band edges of a bulk crystal in our DFT code (2 atoms): 7 s on 16 vCPUs (AMD EPYC)."]}